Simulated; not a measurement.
{"material": "amorphous Ge₄₇Te₅₃", "family": "selector and phase-change alloys", "design": {"base": "Te", "second": "Ge", "second_percent": 47, "third": null, "third_percent": 0, "fourth": null, "fourth_percent": 0}, "nominal_atomic_percent": {"Ge": 47.0, "Te": 53.0}, "method": "One cell of this glass, which learned potentials quenched from the melt and DFT then relaxed. One cell's values scatter about the glass's. The melts were cooled under a load, which was chosen to bring six trial glasses near their measured densities. So fast a quench leaves more disorder than a real glass has, and the composition may really crystallise or unmix. The cells were relaxed in r²SCAN+rVV10 at one k-point, without spin, first by VASP and then more tightly by our DFT code, which moved this cell's atoms by up to 0.73 Å. The density, the neighbours, the spectrum and HSE06's levels are our DFT code's, of the cells as it left them. The moduli, the formation energy and any dielectric constant are VASP's, of the cells as VASP had left them. A cell counts as relaxed if no force is over 0.15 eV/Å. A learned potential proposes how the ions follow a strain or a field, and directions in which it slides are pinned. That can leave one cell's modulus a fifth too high. The moduli are Voigt's averages, an upper bound. Neighbours are counted within 0.4 Å of the sum of their covalent radii but not across four-membered rings, and their means are over the atoms. The mean bond length averages each kind of bond's median. The formation energy is from the elements' crystals and molecules, whose runs had their own cutoff and k-meshes, with no correction. The electrons' responses are plain r²SCAN's. The spectrum is our DFT code's, of independent electrons on a 2×2×2 mesh, with the empty bands raised by HSE06's shift. Tauc's line is fitted where α is 100,000 to 400,000 per cm. The index is at 1550 nm, from that spectrum alone. The index leaves out the defects' absorption, below the Tauc gap or under 0.25 eV in r²SCAN. A nearly gapless cell's index can be a fifth from the others'. In plain r²SCAN this cell's gap is 0.44 eV at Γ, but 0.07 eV on the spectrum's mesh, so a gap at Γ overstates its band gap.", "check_against_measurements": {"summary": "Against measurements on chalcogenide films and glasses, this method's mean error, and its root-mean-square error in a change, were: density 3% low and 4% (32 cases, and 1 with no value); Young's modulus 14% low and 20% (32 cases); index 7% high and 11% (18 cases); dielectric constant κ 4% high and 24% (8 cases, and 2 with no value); Tauc gap 22% low and 29% (27 cases). Over amorphous materials of all sorts, they were 1% high and 2% for 50 bond lengths, and 1% high and 13% for 53 coordination numbers. Between like materials the Tauc gap did no better than predicting no change. There were too few cases to judge dielectric constant κ. No formation energy or thermal conductivity was compared. The check didn't have our DFT code's relaxation, spectra and levels, so the errors with those are untested.", "properties": {"density": {"bar": "met", "least_change_taken_as_resolved": "10%"}, "Young's modulus": {"bar": "missed, with an error in a change of 20%, against a bar of 13% and 44% for predicting no change", "least_change_taken_as_resolved": "22%"}, "refractive index": {"bar": "missed, with an error in a change of 11%, against a bar of 3.5% and 22% for predicting no change", "least_change_taken_as_resolved": "13%"}, "mean bond length": {"bar": "missed, with an error in a change of 2.7% among films, against a bar of 2% and 22% for predicting no change", "least_change_taken_as_resolved": "4%"}, "mean coordination number": {"bar": "missed, with an error in a change of 13% (15% among films), against a bar of 10% and 69% for predicting no change", "least_change_taken_as_resolved": "17%"}}, "failed": {"Tauc gap, between like materials": "an error in a change of 29%, against a bar of 9% and 24% for predicting no change"}}, "atoms_in_the_cell": {"Ge": 47, "Te": 53}, "density_g_per_cm3": 5.479, "mean_coordination": 2.92, "mean_bond_length_angstrom": 2.673, "formation_energy_ev_per_atom": 0.064, "refractive_index": 4.583, "tauc_gap_ev": 0.436, "hse06_gap_between_levels_at_gamma_ev": 0.617, "failures": ["It gave no response to a field. As VASP had left it, its gap in r²SCAN is under 0.25 eV, which is too narrow for a finite field.", "It gave no elastic constants. The learned potential, which proposes the ions' moves, kept sliding into other minima."], "structure_from_the_learned_potential": {"cubic_cell_side_angstrom": 14.611, "positions_angstrom": {"Ge": [[9.181, 1.893, 1.053], [13.049, 10.413, 9.076], [12.221, 7.642, 5.01], [12.886, 8.403, 11.799], [11.9, 6.521, 8.324], [5.44, 6.776, 10.527], [5.244, 10.41, 6.085], [1.309, 14.552, 4.009], [2.97, 14.015, 0.649], [1.859, 1.522, 11.727], [10.88, 3.724, 11.339], [10.413, 10.772, 14.141], [9.367, 13.057, 11.001], [4.076, 12.518, 11.053], [7.688, 14.068, 12.607], [14.17, 4.69, 7.839], [5.467, 14.497, 11.551], [13.682, 12.677, 1.833], [12.525, 10.491, 13.018], [7.56, 12.774, 0.165], [13.392, 6.317, 13.096], [7.07, 12.839, 3.98], [4.91, 8.891, 4.139], [6.816, 10.474, 1.097], [12.913, 8.824, 1.784], [4.59, 7.597, 14.072], [8.263, 0.182, 7.683], [0.83, 12.059, 12.42], [1.845, 7.364, 1.419], [2.638, 7.597, 7.576], [12.9, 4.912, 0.499], [8.724, 14.096, 5.343], [10.466, 4.172, 0.655], [7.311, 5.946, 1.842], [14.09, 1.912, 12.902], [10.738, 3.424, 8.566], [2.493, 4.518, 12.497], [6.813, 2.129, 7.92], [2.286, 2.609, 9.446], [2.932, 2.207, 6.983], [5.211, 10.534, 9.804], [8.13, 3.65, 4.308], [7.581, 7.502, 7.883], [3.993, 5.336, 4.311], [13.982, 1.884, 6.228], [12.384, 14.262, 6.229], [0.177, 10.476, 5.187]], "Te": [[14.523, 10.132, 0.106], [1.424, 12.083, 3.119], [10.549, 12.367, 5.894], [12.778, 12.361, 11.263], [7.921, 7.439, 10.509], [14.196, 2.092, 8.964], [10.096, 12.964, 0.901], [3.704, 11.705, 13.499], [9.773, 5.51, 13.113], [1.373, 6.879, 13.345], [7.275, 12.999, 9.226], [12.166, 3.893, 6.066], [1.855, 14.428, 6.591], [2.876, 1.477, 2.768], [13.475, 4.491, 11.281], [12.345, 10.259, 3.928], [8.33, 4.197, 7.737], [5.181, 5.229, 12.676], [5.454, 2.167, 10.162], [2.234, 5.177, 9.856], [7.255, 8.217, 14.391], [10.579, 0.728, 8.694], [5.304, 2.351, 5.796], [9.985, 7.131, 6.458], [0.415, 9.114, 10.474], [14.149, 12.311, 7.098], [9.922, 1.516, 4.296], [1.388, 3.947, 5.753], [8.716, 10.649, 12.175], [4.332, 10.095, 1.874], [3.63, 5.368, 1.602], [6.871, 3.169, 1.86], [3.973, 8.725, 11.4], [8.317, 1.968, 13.053], [6.485, 6.745, 4.394], [6.273, 14.212, 1.907], [11.254, 1.492, 12.783], [3.272, 10.296, 7.833], [0.202, 3.174, 0.509], [13.878, 8.023, 7.036], [3.969, 1.269, 13.419], [11.019, 8.477, 10.002], [4.919, 12.871, 5.406], [5.085, 6.278, 7.921], [10.469, 8.509, 0.876], [1.764, 13.699, 10.395], [8.029, 10.443, 3.437], [13.383, 0.389, 3.54], [7.542, 10.043, 7.168], [0.312, 14.073, 14.317], [13.955, 6.41, 2.481], [9.839, 5.534, 2.883], [2.599, 7.715, 4.777]]}}, "structure_relaxed_by_dft": {"cubic_cell_side_angstrom": 14.556, "positions_angstrom": {"Ge": [[9.035, 1.88, 1.084], [12.887, 10.563, 9.126], [12.146, 6.674, 4.784], [12.759, 8.354, 11.79], [11.779, 6.682, 8.336], [5.435, 6.567, 10.586], [5.181, 10.446, 6.158], [1.307, 14.467, 3.918], [3.008, 14.038, 0.62], [1.827, 1.356, 11.52], [10.098, 3.094, 11.781], [10.437, 10.758, 14.138], [9.562, 13.132, 10.992], [4.187, 12.384, 10.98], [7.813, 14.159, 12.565], [13.901, 4.917, 7.761], [5.834, 14.242, 11.058], [13.721, 12.423, 1.783], [12.543, 10.447, 13.026], [7.563, 12.732, 0.09], [13.072, 6.183, 13.126], [7.059, 12.822, 4.002], [5.06, 9.015, 4.134], [6.803, 10.465, 1.055], [12.839, 8.797, 1.872], [4.492, 7.752, 13.798], [8.265, 0.265, 7.651], [0.999, 11.996, 12.528], [2.524, 7.539, 1.027], [2.181, 7.563, 7.261], [12.946, 4.824, 0.717], [8.772, 14.033, 5.348], [10.512, 4.079, 0.846], [7.212, 5.973, 1.879], [14.139, 2.252, 12.755], [10.666, 3.405, 9.248], [2.346, 4.44, 12.551], [6.81, 2.222, 7.875], [2.07, 2.542, 9.258], [3.006, 2.327, 6.794], [5.13, 10.293, 9.727], [8.229, 3.573, 4.4], [7.405, 7.143, 7.678], [3.936, 5.51, 4.358], [14.084, 2.158, 5.933], [12.468, 14.237, 6.119], [0.01, 10.342, 5.03]], "Te": [[14.541, 9.943, 0.138], [1.518, 11.981, 3.104], [10.612, 12.327, 6.041], [12.86, 12.367, 11.34], [7.853, 7.284, 10.37], [13.992, 2.192, 8.723], [10.051, 12.884, 1.0], [3.878, 11.757, 13.469], [9.969, 5.405, 13.153], [1.236, 6.761, 13.289], [7.39, 12.896, 9.203], [12.087, 4.146, 5.87], [1.8, 14.521, 6.505], [2.842, 1.538, 2.748], [13.577, 4.453, 11.228], [12.148, 10.415, 3.799], [8.489, 4.158, 7.862], [5.036, 5.235, 12.872], [5.327, 2.059, 10.004], [2.101, 5.146, 9.848], [7.03, 8.427, 13.967], [10.57, 0.768, 8.731], [5.449, 2.585, 5.66], [9.915, 7.528, 6.587], [0.247, 9.025, 10.298], [14.176, 12.217, 6.976], [9.991, 1.451, 4.199], [1.454, 4.214, 5.764], [8.768, 10.758, 12.141], [4.364, 10.167, 1.898], [3.756, 5.256, 1.641], [6.825, 3.239, 2.059], [3.733, 8.473, 11.222], [7.867, 2.2, 13.096], [6.471, 6.756, 4.489], [6.324, 14.18, 1.901], [11.67, 1.311, 12.991], [3.128, 10.226, 7.794], [0.318, 3.084, 0.62], [13.775, 7.911, 6.764], [3.868, 1.283, 13.205], [10.917, 8.637, 9.967], [4.909, 12.921, 5.463], [4.541, 5.61, 8.316], [10.459, 8.396, 0.808], [1.847, 13.487, 10.288], [7.896, 10.363, 3.53], [13.295, 0.205, 3.447], [7.471, 9.9, 7.139], [0.369, 13.999, 14.279], [14.027, 6.473, 2.519], [9.796, 5.528, 2.973], [2.557, 7.914, 4.567]]}}, "structure_as_vasp_had_left_it": {"cubic_cell_side_angstrom": 14.571, "positions_angstrom": {"Ge": [[9.068, 1.9, 1.02], [12.98, 10.504, 9.14], [12.187, 7.413, 4.818], [12.646, 8.335, 11.798], [11.766, 6.621, 8.341], [5.448, 6.665, 10.629], [5.196, 10.466, 6.137], [1.289, 14.471, 3.932], [3.097, 13.944, 0.667], [1.834, 1.417, 11.579], [10.349, 3.074, 11.62], [10.432, 10.78, 14.208], [9.524, 13.171, 11.024], [4.172, 12.433, 11.005], [7.805, 14.231, 12.584], [14.107, 4.813, 7.765], [5.639, 14.408, 11.339], [13.717, 12.531, 1.724], [12.503, 10.44, 13.034], [7.589, 12.767, 0.094], [12.749, 6.116, 13.089], [7.014, 12.805, 3.964], [5.124, 9.0, 4.124], [6.725, 10.513, 1.029], [12.914, 8.768, 1.752], [4.453, 7.765, 13.854], [8.251, 0.199, 7.655], [0.958, 12.009, 12.516], [2.394, 7.452, 1.003], [2.345, 7.612, 7.337], [12.972, 4.84, 0.71], [8.716, 13.969, 5.348], [10.538, 4.072, 0.88], [7.418, 5.997, 1.926], [14.118, 2.293, 12.783], [10.864, 3.481, 8.662], [2.38, 4.466, 12.463], [6.832, 2.189, 7.865], [2.291, 2.463, 9.26], [3.008, 2.207, 6.728], [5.171, 10.358, 9.771], [8.213, 3.532, 4.419], [7.365, 7.348, 7.776], [3.892, 5.467, 4.317], [13.957, 2.024, 6.073], [12.25, 14.316, 6.049], [0.147, 10.428, 5.18]], "Te": [[0.0, 9.966, 0.061], [1.435, 11.958, 3.116], [10.552, 12.255, 6.023], [12.868, 12.347, 11.343], [7.868, 7.411, 10.427], [14.114, 2.143, 8.845], [10.057, 12.88, 1.092], [3.891, 11.714, 13.48], [9.995, 5.399, 13.175], [1.183, 6.697, 13.264], [7.349, 12.97, 9.31], [12.086, 4.06, 6.056], [1.766, 14.4, 6.526], [2.887, 1.478, 2.78], [13.502, 4.441, 11.22], [12.285, 10.209, 3.862], [8.406, 4.211, 7.808], [5.065, 5.268, 12.875], [5.367, 2.158, 10.035], [2.267, 5.086, 9.757], [7.01, 8.447, 14.025], [10.584, 0.772, 8.657], [5.453, 2.625, 5.664], [9.851, 7.328, 6.531], [0.218, 8.912, 10.424], [14.057, 12.362, 7.043], [9.978, 1.369, 4.239], [1.377, 4.04, 5.686], [8.756, 10.807, 12.201], [4.309, 10.149, 1.927], [3.669, 5.201, 1.608], [6.868, 3.286, 2.007], [3.72, 8.537, 11.254], [8.02, 2.274, 13.033], [6.443, 6.675, 4.497], [6.323, 14.225, 1.892], [11.715, 1.272, 13.107], [3.171, 10.274, 7.812], [0.325, 3.097, 0.621], [13.822, 7.947, 6.926], [3.932, 1.225, 13.278], [10.906, 8.722, 9.862], [4.851, 12.914, 5.398], [4.738, 5.836, 8.219], [10.463, 8.399, 0.838], [1.818, 13.527, 10.329], [7.871, 10.339, 3.477], [13.317, 0.271, 3.405], [7.509, 10.009, 7.147], [0.429, 14.013, 14.305], [14.03, 6.488, 2.543], [9.898, 5.456, 3.078], [2.581, 7.913, 4.615]]}}, "run_times": ["melt and quench on a learned NEP in LAMMPS, and an anneal on PET-MAD-S 1.6, 6 runs (100 atoms): 1,084 to 1,390 s each on 4 vCPUs (AMD EPYC, Intel Xeon).", "r²SCAN+rVV10 relaxation in our DFT code, 6 runs (100 atoms): 55 to 312 s each on 8 vCPUs (AMD EPYC, Intel Xeon).", "r²SCAN optical spectrum and HSE06 levels in our DFT code, 6 runs (100 atoms): 154 to 486 s each on 16 vCPUs (Intel Xeon)."]}